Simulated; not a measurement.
{"formula": "La4Rh4O11", "space_group": "Pm", "property": "band gap under pressure", "method": {"name": "r²SCAN, from cells of slightly less and more volume with the shape and atoms relaxed, at 0 K", "program": "dft", "known_error": "In our tests of r²SCAN on nine mostly stiff crystals without moments, the gap's dE/d ln V was on average 1.0 eV from the measured one and its dE/dP 7 meV per GPa, though a soft crystal's error per GPa can be many times that."}, "caution": "The crystal's structure or ground state is in some doubt; see the notes after the results.", "values": {"gap_slope_with_pressure_meV_per_GPa": 9.9, "gap_slope_with_log_volume_eV": -1.68, "least_direct_gap_slope_with_log_volume_eV": -1.57, "hydrostatic_bulk_modulus_GPa": 170}, "structure": {"cell": {"a": 5.487, "b": 7.77, "c": 5.782, "beta": 90.21}, "sites": [["La", "1a", 0, 0, 0], ["La", "1a", 0.4714, 0, 0.5058], ["La", "1b", 0.4886, 0.5, 0.6335], ["La", "1b", 0.9536, 0.5, 0.1336], ["Rh", "2c", 0.4788, 0.2528, 0.0682], ["Rh", "2c", 0.9835, 0.27, 0.5689], ["O", "1a", 0.5805, 0, 0.0922], ["O", "1a", 0.9009, 0, 0.5873], ["O", "1b", 0.3724, 0.5, 0.045], ["O", "2c", 0.1744, 0.2097, 0.2678], ["O", "2c", 0.2871, 0.2079, 0.7674], ["O", "2c", 0.6696, 0.3021, 0.3718], ["O", "2c", 0.7833, 0.3051, 0.8653]], "relaxed_in": "r²SCAN", "starting_structure": "a calculated one from the Open Quantum Materials Database"}, "ground_state": {"method": "r²SCAN", "program": "dft", "energy_above_hull_meV_per_atom": 94, "band_gap_eV": 0.24, "magnetic_order": "none"}, "notes_on_the_results": {"notes": ["With 1% less and more volume (steps of 0.01 in ln V), and the shape and atoms relaxed, the pressure changes by +1.75 and −1.66 GPa, which is a bulk modulus of 170 GPa. Each 1% of volume changes a by 0.27%, b by 0.38% and c by 0.35%, and the angles too.", "The r²SCAN gap changes by +16 meV when squeezed and by −17 meV when stretched, so dE/d ln V is −1.68 eV and dE/dP is 9.9 meV per GPa.", "The least direct gap changes by +15 meV when squeezed and by −17 meV when stretched, so its dE/d ln V is −1.57 eV and its dE/dP is 9.2 meV per GPa.", "The remaining notes are on the crystal's structure and ground state.", "In r²SCAN, a gap as narrow as this crystal's is often half the real one, or less."]}, "run_times": {"this_property": ["r²SCAN relaxation in a fixed cell, 9 runs (19 atoms, 150 k-points): from 13 s (1 step) to 65 s (4 steps) on 16 vCPUs, summing to 5.8 min.", "r²SCAN single point with band energies, 3 runs (19 atoms, 96 k-points): from 19 s (bands at 171 k-points) to 47 s (bands at 177 k-points) on 16 vCPUs, summing to 85 s.", "Together these used 1.9 vCPU-hours."]}}